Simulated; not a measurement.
{"series": "A free film of a compound in the phase monoclinic (P2₁/c) with (-111) faces, 6 layers of cations thick, at its crystal's own lattice, with 2 × (H2O taken up) on each face of the cell, doped with 1 × (2 La for the host's cation and 1 O vacancy) in the cell", "what_changes": "the compound", "about": "These values are gathered from the members' own records, and the series may have further members that aren't given here. A pair of members is compared in the methods that have both. The methods disagree on it if two put it in opposite orders, each by more than any stated margin, and it's otherwise too close to tell if one is within that margin. Signs are counted likewise. A percentage is null where the mean size is within the margin. Agreement between methods doesn't show that they're right.", "quantities": [{"quantity": "the segregation energy from the middle to the top layer, in eV for each atom of the first-named dopant", "methods_and_checks": ["Single points, in VASP unless another code is named, on r²SCAN+rVV10 structures that the learned potential PET-MAD searched, at 0 K with static nuclei. One-shot HSE06 is HSE06's energy and levels on r²SCAN+rVV10's orbitals, without self-consistency. Each member is in the lowest form that was found to keep its phase and its dopants' depth, and their sites in those needn't be alike. r²SCAN+rVV10's segregation energies, against 4 estimated from annealed surfaces (Y in ZrO2 and Al2O3, Ca in MgO and Mg in Al2O3): 143% off on average (our mark is 50%), and 3 are too large in size; 4 of 4 have the right sign. This missed our marks. Their trends across dopants, and the solution energies, are unchecked. A search with twice the effort, from another seed, found a lower form, by over 0.05 eV a cell, in 3 of 35 of the dopants' depths that keep their phase. The largest gain was 1.05 eV a cell, or 70% of their mean solution energy."], "members": [{"member": "HfO2", "note": "Its record lists doubts.", "r²SCAN+rVV10": -1.213, "r²SCAN": -1.231, "PBEsol": -1.135, "LDA": -1.115, "one-shot HSE06": -1.25}, {"member": "ZrO2", "note": "Its record lists doubts.", "r²SCAN+rVV10": -1.087, "r²SCAN": -1.113, "PBEsol": -1.042, "LDA": -1.028, "one-shot HSE06": -1.158}, {"member": "Hf0.5Zr0.5O2", "note": "Its record lists doubts.", "r²SCAN+rVV10": -1.135, "r²SCAN": -1.154, "PBEsol": -1.07, "LDA": -1.047, "one-shot HSE06": -1.186}], "agreement": {"margin": 0.03, "all methods": {"on_each_member's_sign": {"agree": 3, "disagree": 0}, "on_each_pair's_order": {"agree": 2, "disagree": 0, "too_close_to_tell": 1}}, "r²SCAN against r²SCAN+rVV10": {"on_each_member's_sign": {"agree": 3, "disagree": 0}, "on_each_pair's_order": {"agree": 3, "disagree": 0}, "mean_difference": -0.021, "mean_absolute_difference_as_percent_of_the_mean_size": 1.8, "mean_absolute_difference_in_changes_between_members_as_percent_of_their_mean_size": 6.3}, "PBEsol against r²SCAN+rVV10": {"on_each_member's_sign": {"agree": 3, "disagree": 0}, "on_each_pair's_order": {"agree": 2, "disagree": 0, "too_close_to_tell": 1}, "mean_difference": 0.0627, "mean_absolute_difference_as_percent_of_the_mean_size": 5.5, "mean_absolute_difference_in_changes_between_members_as_percent_of_their_mean_size": 26.2}, "LDA against r²SCAN+rVV10": {"on_each_member's_sign": {"agree": 3, "disagree": 0}, "on_each_pair's_order": {"agree": 2, "disagree": 0, "too_close_to_tell": 1}, "mean_difference": 0.0817, "mean_absolute_difference_as_percent_of_the_mean_size": 7.1, "mean_absolute_difference_in_changes_between_members_as_percent_of_their_mean_size": 31.0}, "one-shot HSE06 against r²SCAN+rVV10": {"on_each_member's_sign": {"agree": 3, "disagree": 0}, "on_each_pair's_order": {"agree": 2, "disagree": 0, "too_close_to_tell": 1}, "mean_difference": -0.053, "mean_absolute_difference_as_percent_of_the_mean_size": 4.6, "mean_absolute_difference_in_changes_between_members_as_percent_of_their_mean_size": 27.0}}}, {"quantity": "the segregation energy from the middle to the second layer, in eV for each atom of the first-named dopant", "methods_and_checks": ["Single points, in VASP unless another code is named, on r²SCAN+rVV10 structures that the learned potential PET-MAD searched, at 0 K with static nuclei. One-shot HSE06 is HSE06's energy and levels on r²SCAN+rVV10's orbitals, without self-consistency. Each member is in the lowest form that was found to keep its phase and its dopants' depth, and their sites in those needn't be alike. r²SCAN+rVV10's segregation energies, against 4 estimated from annealed surfaces (Y in ZrO2 and Al2O3, Ca in MgO and Mg in Al2O3): 143% off on average (our mark is 50%), and 3 are too large in size; 4 of 4 have the right sign. This missed our marks. Their trends across dopants, and the solution energies, are unchecked. A search with twice the effort, from another seed, found a lower form, by over 0.05 eV a cell, in 3 of 35 of the dopants' depths that keep their phase. The largest gain was 1.05 eV a cell, or 70% of their mean solution energy."], "members": [{"member": "HfO2", "note": "Its record lists doubts.", "r²SCAN+rVV10": -0.146, "r²SCAN": -0.17, "PBEsol": -0.21, "LDA": -0.233, "one-shot HSE06": -0.227}, {"member": "ZrO2", "note": "Its record lists doubts.", "r²SCAN+rVV10": -0.17, "r²SCAN": -0.195, "PBEsol": -0.237, "LDA": -0.253, "one-shot HSE06": -0.264}, {"member": "Hf0.5Zr0.5O2", "note": "Its record lists doubts.", "r²SCAN+rVV10": -0.146, "r²SCAN": -0.167, "PBEsol": -0.193, "LDA": -0.211, "one-shot HSE06": -0.226}], "agreement": {"margin": 0.03, "all methods": {"on_each_member's_sign": {"agree": 3, "disagree": 0}, "on_each_pair's_order": {"agree": 0, "disagree": 0, "too_close_to_tell": 3}}, "r²SCAN against r²SCAN+rVV10": {"on_each_member's_sign": {"agree": 3, "disagree": 0}, "on_each_pair's_order": {"agree": 0, "disagree": 0, "too_close_to_tell": 3}, "mean_difference": -0.0233, "mean_absolute_difference_as_percent_of_the_mean_size": 15.2, "mean_absolute_difference_in_changes_between_members_as_percent_of_their_mean_size": null}, "PBEsol against r²SCAN+rVV10": {"on_each_member's_sign": {"agree": 3, "disagree": 0}, "on_each_pair's_order": {"agree": 0, "disagree": 0, "too_close_to_tell": 3}, "mean_difference": -0.0593, "mean_absolute_difference_as_percent_of_the_mean_size": 38.5, "mean_absolute_difference_in_changes_between_members_as_percent_of_their_mean_size": null}, "LDA against r²SCAN+rVV10": {"on_each_member's_sign": {"agree": 3, "disagree": 0}, "on_each_pair's_order": {"agree": 0, "disagree": 0, "too_close_to_tell": 3}, "mean_difference": -0.0783, "mean_absolute_difference_as_percent_of_the_mean_size": 50.9, "mean_absolute_difference_in_changes_between_members_as_percent_of_their_mean_size": null}, "one-shot HSE06 against r²SCAN+rVV10": {"on_each_member's_sign": {"agree": 3, "disagree": 0}, "on_each_pair's_order": {"agree": 0, "disagree": 0, "too_close_to_tell": 3}, "mean_difference": -0.085, "mean_absolute_difference_as_percent_of_the_mean_size": 55.2, "mean_absolute_difference_in_changes_between_members_as_percent_of_their_mean_size": null}}}, {"quantity": "the segregation energy from the second to the top layer, in eV for each atom of the first-named dopant", "methods_and_checks": ["Single points, in VASP unless another code is named, on r²SCAN+rVV10 structures that the learned potential PET-MAD searched, at 0 K with static nuclei. One-shot HSE06 is HSE06's energy and levels on r²SCAN+rVV10's orbitals, without self-consistency. Each member is in the lowest form that was found to keep its phase and its dopants' depth, and their sites in those needn't be alike. r²SCAN+rVV10's segregation energies, against 4 estimated from annealed surfaces (Y in ZrO2 and Al2O3, Ca in MgO and Mg in Al2O3): 143% off on average (our mark is 50%), and 3 are too large in size; 4 of 4 have the right sign. This missed our marks. Their trends across dopants, and the solution energies, are unchecked. A search with twice the effort, from another seed, found a lower form, by over 0.05 eV a cell, in 3 of 35 of the dopants' depths that keep their phase. The largest gain was 1.05 eV a cell, or 70% of their mean solution energy."], "members": [{"member": "HfO2", "note": "Its record lists doubts.", "r²SCAN+rVV10": -1.067, "r²SCAN": -1.061, "PBEsol": -0.925, "LDA": -0.881, "one-shot HSE06": -1.023}, {"member": "ZrO2", "note": "Its record lists doubts.", "r²SCAN+rVV10": -0.917, "r²SCAN": -0.917, "PBEsol": -0.806, "LDA": -0.774, "one-shot HSE06": -0.894}, {"member": "Hf0.5Zr0.5O2", "note": "Its record lists doubts.", "r²SCAN+rVV10": -0.989, "r²SCAN": -0.987, "PBEsol": -0.877, "LDA": -0.837, "one-shot HSE06": -0.959}], "agreement": {"margin": 0.03, "all methods": {"on_each_member's_sign": {"agree": 3, "disagree": 0}, "on_each_pair's_order": {"agree": 3, "disagree": 0}}, "r²SCAN against r²SCAN+rVV10": {"on_each_member's_sign": {"agree": 3, "disagree": 0}, "on_each_pair's_order": {"agree": 3, "disagree": 0}, "mean_difference": 0.00267, "mean_absolute_difference_as_percent_of_the_mean_size": 0.3, "mean_absolute_difference_in_changes_between_members_as_percent_of_their_mean_size": 4.0}, "PBEsol against r²SCAN+rVV10": {"on_each_member's_sign": {"agree": 3, "disagree": 0}, "on_each_pair's_order": {"agree": 3, "disagree": 0}, "mean_difference": 0.122, "mean_absolute_difference_as_percent_of_the_mean_size": 12.3, "mean_absolute_difference_in_changes_between_members_as_percent_of_their_mean_size": 20.7}, "LDA against r²SCAN+rVV10": {"on_each_member's_sign": {"agree": 3, "disagree": 0}, "on_each_pair's_order": {"agree": 3, "disagree": 0}, "mean_difference": 0.16, "mean_absolute_difference_as_percent_of_the_mean_size": 16.2, "mean_absolute_difference_in_changes_between_members_as_percent_of_their_mean_size": 28.7}, "one-shot HSE06 against r²SCAN+rVV10": {"on_each_member's_sign": {"agree": 3, "disagree": 0}, "on_each_pair's_order": {"agree": 3, "disagree": 0}, "mean_difference": 0.0323, "mean_absolute_difference_as_percent_of_the_mean_size": 3.3, "mean_absolute_difference_in_changes_between_members_as_percent_of_their_mean_size": 14.0}}}, {"quantity": "the solution energy in the middle, against the dopants' and the host's own compounds, in eV for each atom of the first-named dopant", "methods_and_checks": ["Single points, in VASP unless another code is named, on r²SCAN+rVV10 structures that the learned potential PET-MAD searched, at 0 K with static nuclei. One-shot HSE06 is HSE06's energy and levels on r²SCAN+rVV10's orbitals, without self-consistency. Each member is in the lowest form that was found to keep its phase and its dopants' depth, and their sites in those needn't be alike. r²SCAN+rVV10's segregation energies, against 4 estimated from annealed surfaces (Y in ZrO2 and Al2O3, Ca in MgO and Mg in Al2O3): 143% off on average (our mark is 50%), and 3 are too large in size; 4 of 4 have the right sign. This missed our marks. Their trends across dopants, and the solution energies, are unchecked. A search with twice the effort, from another seed, found a lower form, by over 0.05 eV a cell, in 3 of 35 of the dopants' depths that keep their phase. The largest gain was 1.05 eV a cell, or 70% of their mean solution energy."], "members": [{"member": "HfO2", "note": "Its record lists doubts.", "r²SCAN+rVV10": 1.065, "r²SCAN": 1.093, "PBEsol": 0.961, "LDA": 0.882, "one-shot HSE06": 1.061}, {"member": "ZrO2", "note": "Its record lists doubts.", "r²SCAN+rVV10": 0.88, "r²SCAN": 0.91, "PBEsol": 0.788, "LDA": 0.716, "one-shot HSE06": 0.891}, {"member": "Hf0.5Zr0.5O2", "note": "Its record lists doubts.", "r²SCAN+rVV10": 0.961, "r²SCAN": 0.994, "PBEsol": 0.859, "LDA": 0.775, "one-shot HSE06": 0.97}], "agreement": {"margin": 0.03, "all methods": {"on_each_member's_sign": {"agree": 3, "disagree": 0}, "on_each_pair's_order": {"agree": 3, "disagree": 0}}, "r²SCAN against r²SCAN+rVV10": {"on_each_member's_sign": {"agree": 3, "disagree": 0}, "on_each_pair's_order": {"agree": 3, "disagree": 0}, "mean_difference": 0.0303, "mean_absolute_difference_as_percent_of_the_mean_size": 3.1, "mean_absolute_difference_in_changes_between_members_as_percent_of_their_mean_size": 2.7}, "PBEsol against r²SCAN+rVV10": {"on_each_member's_sign": {"agree": 3, "disagree": 0}, "on_each_pair's_order": {"agree": 3, "disagree": 0}, "mean_difference": -0.0993, "mean_absolute_difference_as_percent_of_the_mean_size": 10.3, "mean_absolute_difference_in_changes_between_members_as_percent_of_their_mean_size": 6.5}, "LDA against r²SCAN+rVV10": {"on_each_member's_sign": {"agree": 3, "disagree": 0}, "on_each_pair's_order": {"agree": 3, "disagree": 0}, "mean_difference": -0.178, "mean_absolute_difference_as_percent_of_the_mean_size": 18.3, "mean_absolute_difference_in_changes_between_members_as_percent_of_their_mean_size": 11.9}, "one-shot HSE06 against r²SCAN+rVV10": {"on_each_member's_sign": {"agree": 3, "disagree": 0}, "on_each_pair's_order": {"agree": 3, "disagree": 0}, "mean_difference": 0.00533, "mean_absolute_difference_as_percent_of_the_mean_size": 0.8, "mean_absolute_difference_in_changes_between_members_as_percent_of_their_mean_size": 8.1}}}, {"quantity": "the solution energy in the top layer, against the dopants' and the host's own compounds, in eV for each atom of the first-named dopant", "methods_and_checks": ["Single points, in VASP unless another code is named, on r²SCAN+rVV10 structures that the learned potential PET-MAD searched, at 0 K with static nuclei. One-shot HSE06 is HSE06's energy and levels on r²SCAN+rVV10's orbitals, without self-consistency. Each member is in the lowest form that was found to keep its phase and its dopants' depth, and their sites in those needn't be alike. r²SCAN+rVV10's segregation energies, against 4 estimated from annealed surfaces (Y in ZrO2 and Al2O3, Ca in MgO and Mg in Al2O3): 143% off on average (our mark is 50%), and 3 are too large in size; 4 of 4 have the right sign. This missed our marks. Their trends across dopants, and the solution energies, are unchecked. A search with twice the effort, from another seed, found a lower form, by over 0.05 eV a cell, in 3 of 35 of the dopants' depths that keep their phase. The largest gain was 1.05 eV a cell, or 70% of their mean solution energy."], "members": [{"member": "HfO2", "note": "Its record lists doubts.", "r²SCAN+rVV10": -0.148, "r²SCAN": -0.138, "PBEsol": -0.174, "LDA": -0.233, "one-shot HSE06": -0.189}, {"member": "ZrO2", "note": "Its record lists doubts.", "r²SCAN+rVV10": -0.207, "r²SCAN": -0.203, "PBEsol": -0.255, "LDA": -0.312, "one-shot HSE06": -0.267}, {"member": "Hf0.5Zr0.5O2", "note": "Its record lists doubts.", "r²SCAN+rVV10": -0.174, "r²SCAN": -0.16, "PBEsol": -0.211, "LDA": -0.273, "one-shot HSE06": -0.215}], "agreement": {"margin": 0.03, "all methods": {"on_each_member's_sign": {"agree": 3, "disagree": 0}, "on_each_pair's_order": {"agree": 2, "disagree": 0, "too_close_to_tell": 1}}, "r²SCAN against r²SCAN+rVV10": {"on_each_member's_sign": {"agree": 3, "disagree": 0}, "on_each_pair's_order": {"agree": 2, "disagree": 0, "too_close_to_tell": 1}, "mean_difference": 0.00933, "mean_absolute_difference_as_percent_of_the_mean_size": 5.3, "mean_absolute_difference_in_changes_between_members_as_percent_of_their_mean_size": 16.9}, "PBEsol against r²SCAN+rVV10": {"on_each_member's_sign": {"agree": 3, "disagree": 0}, "on_each_pair's_order": {"agree": 2, "disagree": 0, "too_close_to_tell": 1}, "mean_difference": -0.037, "mean_absolute_difference_as_percent_of_the_mean_size": 21.0, "mean_absolute_difference_in_changes_between_members_as_percent_of_their_mean_size": 37.3}, "LDA against r²SCAN+rVV10": {"on_each_member's_sign": {"agree": 3, "disagree": 0}, "on_each_pair's_order": {"agree": 2, "disagree": 0, "too_close_to_tell": 1}, "mean_difference": -0.0963, "mean_absolute_difference_as_percent_of_the_mean_size": 54.6, "mean_absolute_difference_in_changes_between_members_as_percent_of_their_mean_size": 33.9}, "one-shot HSE06 against r²SCAN+rVV10": {"on_each_member's_sign": {"agree": 3, "disagree": 0}, "on_each_pair's_order": {"agree": 2, "disagree": 0, "too_close_to_tell": 1}, "mean_difference": -0.0473, "mean_absolute_difference_as_percent_of_the_mean_size": 26.8, "mean_absolute_difference_in_changes_between_members_as_percent_of_their_mean_size": 32.2}}}, {"quantity": "the change in the top's vacuum level over the bottom's, with the dopants in the top layer, in eV", "methods_and_checks": ["Single points, in VASP unless another code is named, on r²SCAN+rVV10 structures that the learned potential PET-MAD searched, at 0 K with static nuclei. One-shot HSE06 is HSE06's energy and levels on r²SCAN+rVV10's orbitals, without self-consistency. Each member is in the lowest form that was found to keep its phase and its dopants' depth, and their sites in those needn't be alike. It hasn't been checked against measurements. A search with twice the effort, from another seed, found a lower form, by over 0.05 eV a cell, in 3 of 35 of the dopants' depths that keep their phase. The largest gain was 1.05 eV a cell, or 70% of their mean solution energy. With hydrogen on the faces, the levels depend on which of several nearly tied arrangements is lowest. In 33 of our first 94 watered films with several forms, those within 0.1 eV of each other differed by over 0.5 eV in the vacuum's step, and by up to 1.9 eV, or 30% of an ionisation energy. A doped film often has several nearly tied forms, and which is lowest can change the vacuum's step by 1 eV, or as much as its whole size."], "members": [{"member": "HfO2", "note": "Its record lists doubts.", "r²SCAN+rVV10": -0.29, "r²SCAN": -0.3, "PBEsol": -0.27, "LDA": -0.25}, {"member": "ZrO2", "note": "Its record lists doubts.", "r²SCAN+rVV10": -0.33, "r²SCAN": -0.34, "PBEsol": -0.31, "LDA": -0.29}, {"member": "Hf0.5Zr0.5O2", "note": "Its record lists doubts.", "r²SCAN+rVV10": -0.36, "r²SCAN": -0.37, "PBEsol": -0.34, "LDA": -0.3}], "agreement": {"margin": 0.05, "all methods": {"on_each_member's_sign": {"agree": 3, "disagree": 0}, "on_each_pair's_order": {"agree": 0, "disagree": 0, "too_close_to_tell": 3}}, "r²SCAN against r²SCAN+rVV10": {"on_each_member's_sign": {"agree": 3, "disagree": 0}, "on_each_pair's_order": {"agree": 1, "disagree": 0, "too_close_to_tell": 2}, "mean_difference": -0.01, "mean_absolute_difference_as_percent_of_the_mean_size": 3.1, "mean_absolute_difference_in_changes_between_members_as_percent_of_their_mean_size": null}, "PBEsol against r²SCAN+rVV10": {"on_each_member's_sign": {"agree": 3, "disagree": 0}, "on_each_pair's_order": {"agree": 1, "disagree": 0, "too_close_to_tell": 2}, "mean_difference": 0.02, "mean_absolute_difference_as_percent_of_the_mean_size": 6.1, "mean_absolute_difference_in_changes_between_members_as_percent_of_their_mean_size": null}, "LDA against r²SCAN+rVV10": {"on_each_member's_sign": {"agree": 3, "disagree": 0}, "on_each_pair's_order": {"agree": 0, "disagree": 0, "too_close_to_tell": 3}, "mean_difference": 0.0467, "mean_absolute_difference_as_percent_of_the_mean_size": 14.3, "mean_absolute_difference_in_changes_between_members_as_percent_of_their_mean_size": null}}}]}